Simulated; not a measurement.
{"formula": "Mg2Si", "space_group": "Fm-3m", "property": "relaxed structure and ground state", "method": {"name": "r²SCAN", "program": "dft", "in_general": "The crystal is relaxed with density functional theory in a plane-wave PAW code, using r²SCAN, a meta-GGA functional, with spin. DFT starts from a learned potential's guess (PET-MAD or PET-OMat) where that lies near the starting structure, and from the starting structure too where the guess goes far. A few collinear magnetic orders are tried wherever a moment survives, and the relaxation keeps the starting symmetry unless such an order lowers it. All this is at 0 K, for perfectly ordered crystals, without zero-point energy, spin–orbit coupling, a Hubbard U or long-range dispersion forces."}, "values": {"volume_Å3_per_atom": 21.22, "density_g_per_cm3": 2.0, "formation_energy_eV_per_atom": -0.204, "cohesive_energy_eV_per_atom": 2.9, "band_gap_eV": 0.44, "least_direct_gap_eV": 2.48, "magnetic_order": "none"}, "structure": {"cell": {"a": 6.338}, "sites": [["Mg", "8c", 0.25, 0.25, 0.25], ["Si", "4a", 0, 0, 0]], "relaxed_in": "r²SCAN", "starting_structure": "a measured one from the Crystallography Open Database", "before_relaxation": {"space_group": "Fm-3m", "cell": {"a": 6.35}, "sites": [["Mg", "8c", 0.25, 0.25, 0.25], ["Si", "4a", 0, 0, 0]]}}, "measured": ["Measured at an unlisted temperature: a = 6.350 Å (Zeitschrift für Metallkunde 66, 605, 1975; COD 1537740). The relaxed volume is 0.6% smaller."], "notes_on_the_results": {"notes": ["Relaxed Mg₂Si: space group Fm-3m, 3 atoms in the primitive cell, 21.22 Å³ per atom, 2.00 g/cm³", "Neighbours: Mg has 4 Si at 2.74 Å and 6 Mg at 3.17 Å. Si has 8 Mg at 2.74 Å [cube].", "Formation energy: −0.204 eV per atom, from hcp Mg (space group P6_3/mmc) and Si (space group Fd-3m).", "Cohesive energy: 2.90 eV per atom, from free atoms. The elements' own are Mg 1.71, Si 4.67. The calculated values leave out spin–orbit coupling, which lowers the cohesive energy of this crystal by 0.01 eV per atom, to 2.89. That estimate has only the changes in the elements' own cohesive energies.", "Magnetism: no moments survive from a start with parallel spins.", "Band gap (r²SCAN): 0.44 eV, indirect, from Γ to X. The least direct gap is 2.48 eV, at X."]}, "run_times": {"this_calculation": ["r²SCAN single point, 2 runs (3 atoms): 2 s (5×5×5 k-mesh, spin-polarised) and 2 s (9×9×9 k-mesh) on 4 vCPUs.", "r²SCAN relaxation (3 atoms, 7×7×7 k-mesh, 4 steps): 2 s on 4 vCPUs (Intel Xeon 6975P-C).", "r²SCAN single point with band energies, 4 runs (3 atoms, 7×7×7 k-mesh): from 1 s (bands at 17 k-points) to 2 s (bands at 24 k-points) on 4 vCPUs (Intel Xeon), summing to 6 s.", "Together these used 48 vCPU-seconds."]}}